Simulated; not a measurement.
{"formula": "BaRu2Sb2", "space_group": "I4/mmm", "property": "relaxed structure and formation energy", "method": {"name": "r²SCAN+rVV10", "program": "dft"}, "notes": ["A learned potential took the relaxation's first steps, and DFT finished it. No distortion of lower symmetry was looked for, except any that an order of spins or orbitals brings, so the crystal may be unstable against one.", "The values with spin–orbit coupling rest on a further run, with no atom moved. All the others leave it out.", "The hull is built from a list of measured and predicted phases of these elements, in the same method. Most of those were relaxed by a learned potential and then loosely by DFT, which in a few left the potential's cell as it was.", "In our tests the cohesive energies of 22 transition metals missed by 0.4 eV per atom on average, and a compound carries its elements' errors in proportion.", "The states at the Fermi level are averaged over about 0.1 eV.", "The formation energy is relative to bcc Ba, hcp Ru and rhombohedral Sb.", "Our list of phases has no other structure of this formula, so none was compared.", "The relaxed crystal is itself among the listed phases, one from the Materials Project."], "structure": {"cell": {"a": 4.461, "c": 12.095}, "sites": [["Ba", "2a", 0, 0, 0], ["Ru", "4d", 0, 0.5, 0.25], ["Sb", "4e", 0, 0, 0.3565]], "relaxed_in": "r²SCAN+rVV10", "before_relaxation": {"source": "a calculated one from the Materials Project", "space_group": "I4/mmm", "cell": {"a": 4.498, "c": 12.375}, "sites": [["Ba", "2a", 0, 0, 0], ["Ru", "4d", 0, 0.5, 0.25], ["Sb", "4e", 0, 0, 0.3562]]}}, "values": {"formation_energy_eV_per_atom": -0.522, "energy_above_hull_meV_per_atom": 58, "cohesive_energy_eV_per_atom": 4.76, "band_gap_eV": 0.0, "states_at_fermi_level_per_eV_per_atom": 0.32, "unenhanced_sommerfeld_coefficient_mJ_per_K2_per_mol_of_atoms": 0.75, "density_g_per_cm3": 8.04, "volume_Å3_per_atom": 24.07, "magnetic_order": "none", "formation_energy_with_spin_orbit_eV_per_atom": -0.52, "band_gap_with_spin_orbit_eV": 0.0, "states_at_fermi_level_with_spin_orbit_per_eV_per_atom": 0.33, "dimensions_of_bonding": 3, "is_polar": false, "nearest_neighbours_Å": {"Ru–Sb": 2.58, "Ba–Sb": 3.6}, "neighbours": {"Ba": "8 Sb at 3.60 Å and 8 Ru at 3.76 Å [2 more Sb at 4.31 Å]", "Ru": "4 Sb at 2.58 Å, 4 Ru at 3.15 Å and 4 Ba at 3.76 Å", "Sb": "4 Ru at 2.58 Å, 1 Sb at 3.47 Å and 4 Ba at 3.60 Å [1 more Ba at 4.31 Å]"}, "lowest_mixture_of_other_formulas": [{"formula": "Ba5Sb4", "space_group": "Cmce", "share_of_atoms": 0.36, "formation_energy_eV_per_atom": -1.316, "structure_is_from": "the Materials Project"}, {"formula": "RuSb2", "space_group": "Pnnm", "share_of_atoms": 0.36, "formation_energy_eV_per_atom": -0.296, "structure_is_from": "the Materials Project"}, {"formula": "Ru", "share_of_atoms": 0.28}], "energy_above_that_mixture_meV_per_atom": 58}, "notes_on_the_results": {"notes": ["No lower state came from starting with parallel spins."], "on_the_method": {"known_error": "On compounds with a large volume per atom in our tests, it missed measured formation enthalpies by 0.06 eV per atom and volumes by 1.7% on average. Its competing phases and elements may have used any of our builds. Put on one zero, their energies agreed within 0.13 meV per atom in nine of ten, but about one magnetic run in fifty ended in another state."}}, "run_times": {"relaxation_and_ground_state": ["The learned potential PET-MAD, first guess at the structure, which DFT may not use (5 atoms): 12 s on 4 vCPUs (AMD EPYC).", "r²SCAN+rVV10 single point, 5 runs (5 atoms): from 4 s (256 k-points, light settings) to 8 s (800 k-points) on 4 vCPUs, summing to 33 s.", "r²SCAN+rVV10 relaxation (5 atoms, 288 k-points, 7 steps): 14 s on 4 vCPUs (Intel Xeon 6975P-C).", "r²SCAN+rVV10 single point with band energies (5 atoms, 400 k-points, bands at 172 k-points): 15 s on 4 vCPUs (AMD EPYC).", "r²SCAN+rVV10 single point with density of states (5 atoms, 147 k-points, 1,176-point k-mesh for the density of states): 9 s on 4 vCPUs (AMD EPYC 9R45).", "r²SCAN+rVV10+SOC single point with density of states (5 atoms, 147 k-points, 1,176-point k-mesh for the density of states): 22 s on 4 vCPUs (AMD EPYC 9R45).", "Together these used 7.0 vCPU-minutes."]}}